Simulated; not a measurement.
{"material": "amorphous Y₀.₈Mg₀.₂O₁.₄ on 4H-SiC", "family": "amorphous insulators on GaN and silicon carbide", "design": {"channel": "4H-SiC", "host": "Y", "guest": "Mg", "share": 0.2, "nitrogen": 0}, "what": "one cell of amorphous Y₀.₈Mg₀.₂O₁.₄", "formula": "Mg9Y36O63", "method": "Quenched from the melt with the learned potential PET-MAD, which also gave the vibrations, and relaxed with its cell in r²SCAN (our DFT code). The gap with vibrations is from one snapshot, so its difference from the gap at rest is noisy. A gap is at Γ. It passes over one filled level for every 20 anions, and up to as many empty ones that are spread over fewer than ten atoms. The optical permittivity is from r²SCAN in VASP.", "check_against_measurements": {"summary": "Barriers for holes were compared with 18 photoemission values from three groups, mostly of simple oxides on GaN. A change of insulator within one group's values was 0.63 eV off, against 1.03 eV for predicting no change, but among the metal oxides alone it was hardly better than predicting no change. Barriers for electrons failed the same check (1.6 eV off, no better than no change), and oxynitrides, the interface's own dipole and the other properties are unchecked.", "properties": {"barrier for holes": {"bar": "missed, with an error in a change of 0.63 eV, where 0.5 was allowed and predicting no change gives 1.03", "least_change_taken_as_resolved": "0.65 eV"}}, "failed": {"barrier for electrons": "an error in a change of 1.63 eV, against a bar of 0.50 and 1.60 for predicting no change"}}, "caveats": ["The hybrid's gaps of these glasses can miss those of real films by about 2 eV either way. Silica's is 9.9 eV against a measured 8.9 (Afanas'ev and Stesmans, 2000), and MgO's barriers on GaN are 2.3 eV for holes and 0.1 for electrons, against a measured 1.2 and 2.8 (Supardan and colleagues, 2019)."], "caution": "Some of these results are doubtful; see the notes after them.", "quench_ps": 13.8, "partly_crystallised": false, "density_g_cm3": 4.728, "optical_permittivity_zz": 3.663, "gap_ev": {"r2scan": 4.006, "hse06": 4.981, "dielectric_dependent_pbe0": 5.918, "dielectric_dependent_pbe0_with_vibrations": 5.765}, "cations": {"Mg": {"anions_around": 4.444, "median_bond_angstrom": 2.024}, "Y": {"anions_around": 6.139, "median_bond_angstrom": 2.279}}, "largest_force_left_ev_angstrom": 0.035, "structure_from_learned_potential": {"lattice_angstrom": [[11.598, 0.0, 0.0], [0.0, 11.598, 0.0], [0.0, 0.0, 11.598]], "sites_fractional": [["Y", 0.7696, 0.8613, 0.1633], ["Mg", 0.7355, 0.0218, 0.4414], ["Y", 0.4218, 0.1974, 0.1278], ["O", 0.7248, 0.7572, 0.9904], ["Y", 0.6716, 0.3232, 0.3954], ["O", 0.3088, 0.2121, 0.2811], ["Mg", 0.611, 0.7894, 0.3616], ["Y", 0.7999, 0.7777, 0.6054], ["O", 0.9819, 0.2034, 0.0754], ["O", 0.2855, 0.5021, 0.9309], ["O", 0.4716, 0.8535, 0.7329], ["Y", 0.8112, 0.5833, 0.3452], ["O", 0.7511, 0.8942, 0.7805], ["O", 0.9437, 0.6405, 0.9104], ["O", 0.1099, 0.0013, 0.1056], ["O", 0.7679, 0.1825, 0.4941], ["Y", 0.1802, 0.0405, 0.9073], ["O", 0.2512, 0.2463, 0.5476], ["Mg", 0.752, 0.1403, 0.1867], ["Y", 0.1396, 0.1622, 0.1967], ["Mg", 0.6337, 0.6397, 0.0886], ["Y", 0.4649, 0.5065, 0.8634], ["O", 0.8227, 0.0136, 0.2896], ["O", 0.9432, 0.8083, 0.094], ["Y", 0.4442, 0.8382, 0.5485], ["O", 0.5837, 0.9478, 0.4213], ["O", 0.442, 0.0206, 0.1814], ["Y", 0.2959, 0.3032, 0.8954], ["Y", 0.2402, 0.3552, 0.393], ["O", 0.0711, 0.3229, 0.29], ["O", 0.1499, 0.5199, 0.4807], ["O", 0.1119, 0.562, 0.7077], ["O", 0.4454, 0.7009, 0.9401], ["O", 0.9916, 0.9813, 0.8951], ["O", 0.3185, 0.7745, 0.1583], ["Y", 0.9412, 0.2731, 0.898], ["O", 0.4288, 0.7241, 0.3912], ["Y", 0.9272, 0.3762, 0.1633], ["O", 0.6246, 0.7404, 0.5325], ["Y", 0.0907, 0.7342, 0.61], ["Y", 0.9609, 0.9977, 0.6934], ["O", 0.7866, 0.7697, 0.3308], ["O", 0.4702, 0.6034, 0.704], ["O", 0.0105, 0.2868, 0.5754], ["O", 0.4631, 0.3351, 0.9887], ["Y", 0.6092, 0.7643, 0.8353], ["Y", 0.4649, 0.0386, 0.7667], ["O", 0.8542, 0.9444, 0.532], ["O", 0.3234, 0.1346, 0.8233], ["O", 0.503, 0.5387, 0.1501], ["O", 0.2812, 0.5103, 0.2602], ["Y", 0.7145, 0.0558, 0.8795], ["Y", 0.4511, 0.068, 0.3715], ["O", 0.9627, 0.8068, 0.7206], ["O", 0.3678, 0.389, 0.7345], ["O", 0.7837, 0.0293, 0.056], ["O", 0.8659, 0.4033, 0.7425], ["O", 0.0836, 0.9098, 0.5414], ["O", 0.3194, 0.9387, 0.4225], ["O", 0.5523, 0.9605, 0.9275], ["Y", 0.8901, 0.8142, 0.8982], ["Y", 0.9797, 0.9165, 0.3813], ["O", 0.409, 0.0619, 0.5854], ["O", 0.7599, 0.5264, 0.1498], ["Y", 0.1008, 0.5265, 0.8927], ["Y", 0.1425, 0.8202, 0.0972], ["Y", 0.4567, 0.5506, 0.3351], ["O", 0.3917, 0.449, 0.4863], ["O", 0.9655, 0.4423, 0.9923], ["O", 0.609, 0.1563, 0.749], ["O", 0.1314, 0.6293, 0.0742], ["O", 0.0706, 0.0857, 0.376], ["O", 0.6289, 0.5359, 0.9401], ["Mg", 0.1369, 0.2507, 0.6774], ["Y", 0.8027, 0.5166, 0.8772], ["Y", 0.2103, 0.0519, 0.5302], ["Y", 0.2957, 0.5379, 0.6266], ["O", 0.1251, 0.7883, 0.3053], ["O", 0.815, 0.2731, 0.2687], ["O", 0.6176, 0.3695, 0.601], ["Y", 0.9729, 0.4709, 0.589], ["O", 0.1158, 0.3264, 0.8303], ["O", 0.5929, 0.7865, 0.1844], ["O", 0.8484, 0.4216, 0.4531], ["O", 0.5145, 0.2316, 0.429], ["O", 0.8574, 0.1429, 0.7795], ["Y", 0.6118, 0.5578, 0.5948], ["Mg", 0.2991, 0.8138, 0.3199], ["Mg", 0.9522, 0.6277, 0.0838], ["Y", 0.1224, 0.5993, 0.3107], ["O", 0.9645, 0.5537, 0.2382], ["O", 0.729, 0.6386, 0.7309], ["O", 0.9292, 0.6581, 0.5167], ["O", 0.2489, 0.1868, 0.0394], ["O", 0.1261, 0.0827, 0.7075], ["O", 0.6332, 0.5194, 0.3959], ["Y", 0.6313, 0.3878, 0.0757], ["Mg", 0.3418, 0.7746, 0.8099], ["O", 0.6017, 0.2358, 0.1899], ["O", 0.7676, 0.3222, 0.9656], ["Mg", 0.9535, 0.0349, 0.0527], ["Y", 0.4618, 0.8716, 0.0729], ["Y", 0.9411, 0.2322, 0.414], ["Y", 0.4449, 0.2711, 0.5972], ["Y", 0.7539, 0.2584, 0.6674], ["Y", 0.3268, 0.5955, 0.0888], ["O", 0.2795, 0.7368, 0.6458], ["O", 0.2542, 0.8715, 0.927]]}, "structure_after_r2scan": {"lattice_angstrom": [[11.782, 0.043, 0.0], [0.043, 11.596, -0.123], [0.0, -0.123, 11.383]], "sites_fractional": [["Y", 0.7656, 0.8598, 0.1618], ["Mg", 0.7377, 0.0214, 0.4417], ["Y", 0.4189, 0.208, 0.141], ["O", 0.7309, 0.7467, 0.9896], ["Y", 0.6719, 0.3198, 0.3953], ["O", 0.3008, 0.2215, 0.2895], ["Mg", 0.607, 0.7838, 0.3589], ["Y", 0.8009, 0.7772, 0.6002], ["O", 0.9843, 0.202, 0.0685], ["O", 0.2856, 0.5053, 0.9316], ["O", 0.4722, 0.8529, 0.7376], ["Y", 0.8065, 0.5791, 0.3452], ["O", 0.752, 0.8898, 0.7787], ["O", 0.947, 0.64, 0.9094], ["O", 0.1094, 0.0044, 0.1107], ["O", 0.7731, 0.1837, 0.4995], ["Y", 0.179, 0.0461, 0.9089], ["O", 0.2627, 0.2337, 0.5505], ["Mg", 0.7514, 0.138, 0.1858], ["Y", 0.1388, 0.1699, 0.1974], ["Mg", 0.6293, 0.6369, 0.0895], ["Y", 0.4646, 0.5067, 0.8652], ["O", 0.823, 0.0116, 0.2876], ["O", 0.9443, 0.8154, 0.0966], ["Y", 0.4466, 0.8372, 0.5511], ["O", 0.588, 0.9455, 0.4183], ["O", 0.4418, 0.0301, 0.181], ["Y", 0.2967, 0.305, 0.898], ["Y", 0.2197, 0.355, 0.4112], ["O", 0.0635, 0.3308, 0.2857], ["O", 0.1532, 0.5471, 0.4815], ["O", 0.114, 0.5662, 0.7107], ["O", 0.4477, 0.7016, 0.9427], ["O", 0.9962, 0.9767, 0.8937], ["O", 0.3175, 0.7791, 0.1589], ["Y", 0.9434, 0.2698, 0.8907], ["O", 0.4292, 0.7144, 0.3928], ["Y", 0.9197, 0.3766, 0.1578], ["O", 0.6239, 0.7409, 0.5355], ["Y", 0.0942, 0.7305, 0.5991], ["Y", 0.9625, 0.9937, 0.6911], ["O", 0.7763, 0.7622, 0.3264], ["O", 0.4715, 0.6053, 0.7049], ["O", 0.0545, 0.3201, 0.546], ["O", 0.4619, 0.333, 0.99], ["Y", 0.6113, 0.7629, 0.8349], ["Y", 0.4627, 0.038, 0.7736], ["O", 0.8572, 0.9421, 0.5277], ["O", 0.3177, 0.1364, 0.8173], ["O", 0.4995, 0.5361, 0.149], ["O", 0.2782, 0.511, 0.2576], ["Y", 0.7143, 0.0533, 0.8776], ["Y", 0.4529, 0.0609, 0.3757], ["O", 0.9628, 0.8024, 0.7138], ["O", 0.3668, 0.3905, 0.7362], ["O", 0.786, 0.0269, 0.0525], ["O", 0.8704, 0.3977, 0.7401], ["O", 0.0846, 0.9095, 0.5396], ["O", 0.3212, 0.9331, 0.4212], ["O", 0.5581, 0.9577, 0.9298], ["Y", 0.8912, 0.8124, 0.8944], ["Y", 0.9837, 0.9225, 0.3763], ["O", 0.4134, 0.0495, 0.5881], ["O", 0.751, 0.516, 0.1536], ["Y", 0.1015, 0.524, 0.8945], ["Y", 0.1451, 0.8248, 0.0981], ["Y", 0.4503, 0.5372, 0.3381], ["O", 0.3806, 0.4406, 0.4894], ["O", 0.9623, 0.4406, 0.9871], ["O", 0.6044, 0.1557, 0.7536], ["O", 0.1307, 0.6324, 0.078], ["O", 0.0691, 0.0919, 0.3796], ["O", 0.6298, 0.5307, 0.936], ["Mg", 0.1449, 0.2557, 0.6744], ["Y", 0.8049, 0.517, 0.8792], ["Y", 0.2134, 0.047, 0.5321], ["Y", 0.2966, 0.5436, 0.6311], ["O", 0.1244, 0.7863, 0.3052], ["O", 0.8172, 0.2696, 0.2685], ["O", 0.613, 0.371, 0.6057], ["Y", 0.9701, 0.48, 0.5921], ["O", 0.118, 0.3279, 0.8309], ["O", 0.5883, 0.7893, 0.179], ["O", 0.8446, 0.4193, 0.4599], ["O", 0.5214, 0.2235, 0.4309], ["O", 0.8544, 0.1385, 0.7735], ["Y", 0.6142, 0.5588, 0.5962], ["Mg", 0.2967, 0.802, 0.3256], ["Mg", 0.9564, 0.6378, 0.0843], ["Y", 0.1177, 0.5965, 0.3006], ["O", 0.9563, 0.556, 0.2333], ["O", 0.7346, 0.6356, 0.7288], ["O", 0.925, 0.6549, 0.5104], ["O", 0.2519, 0.1885, 0.0422], ["O", 0.1169, 0.092, 0.7049], ["O", 0.6286, 0.5137, 0.3968], ["Y", 0.6312, 0.3838, 0.0715], ["Mg", 0.3443, 0.7762, 0.813], ["O", 0.6044, 0.2383, 0.192], ["O", 0.7695, 0.3174, 0.9611], ["Mg", 0.9539, 0.0316, 0.055], ["Y", 0.457, 0.8761, 0.0727], ["Y", 0.9407, 0.2409, 0.4149], ["Y", 0.4441, 0.2704, 0.5982], ["Y", 0.7433, 0.2592, 0.6754], ["Y", 0.3285, 0.5993, 0.0921], ["O", 0.2791, 0.7405, 0.6486], ["O", 0.2624, 0.881, 0.9305]]}, "notes_on_the_results": {"known_limit": "Against 12 measured cases on GaN and SiC, ten of this method's conduction edges were within about 0.8 eV, as often high as low. MgO's was about 3 eV too low, and that of an oxide of Al and Ti 1.5 eV too high. So a change in the barrier for electrons between insulators was no better than predicting none. "}, "run_times": ["r²SCAN and HSE06 on the channel's crystal in our DFT code (8 atoms): 8 s on 16 vCPUs (Intel Xeon).", "melt, quench and vibrations of the glass with PET-MAD, 6 runs (108 atoms): 1,664 to 1,764 s each on 4 vCPUs (AMD EPYC).", "r²SCAN relaxation of the glass in our DFT code, 6 runs (108 atoms): 193 to 602 s each on 16 vCPUs (AMD EPYC, Intel Xeon).", "levels of the glass in our DFT code, once with HSE06 and twice with dielectric-dependent PBE0, 6 runs (108 atoms): 225 to 496 s each on 16 vCPUs (AMD EPYC, Intel Xeon).", "melt and quench of the insulator on the channel with PET-MAD, 10 runs (276 atoms): 1,029 to 1,886 s each on 16 vCPUs (AMD EPYC).", "r²SCAN relaxation of the stack in our DFT code, 10 runs (372 atoms): 174 to 323 s each on 16 vCPUs (AMD EPYC)."]}